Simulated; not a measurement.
{"series": "Al(CH3)ClI* → AlClI* + CH3*, on the clean faces of conductors", "what_changes": "the face", "about": "These values are gathered from the members' own records, and the series may have further members that aren't given here. A pair of members is compared in the methods that have both. The methods disagree on it if two put it in opposite orders, each by more than any stated margin, and it's otherwise too close to tell if one is within that margin. Signs are counted likewise. A percentage is null where the mean size is within the margin. Agreement between methods doesn't show that they're right.", "quantities": [{"quantity": "the reaction's energy, in eV", "methods_and_checks": ["Plane-wave PAW DFT. rev-vdW-DF2 made the structures and vibrations, from starts that learned potentials proposed, and r²SCAN+rVV10, optB88-vdW and RPBE are single points on those structures. optB88-vdW is close kin to rev-vdW-DF2, so their agreement shows little, and RPBE has no dispersion, so it binds large fragments too weakly. A star marks what is adsorbed. Each fragment is alone in its cell on a clean face, where a film that grows is crowded and rough. Energies are electronic, with no zero-point energy unless they say so. Against 9 binding energies of H, O and small molecules on Ru, Rh and Ir, derived from measurements, the mean absolute error was 0.33 eV (29% of the mean size) in rev-vdW-DF2, 0.49 (43%) in r²SCAN+rVV10, 0.33 (29%) in optB88-vdW and 0.29 (25%) in RPBE. In rev-vdW-DF2, all of them were too strong. RPBE's error is mostly that of NH₃ and two alkanes, which it binds too weakly or not at all. In rev-vdW-DF2, 7 differences between them of over 0.2 eV (0.61 on average) were 25% off, and 100% had the right sign. So rev-vdW-DF2 missed our pass mark (0.2 eV and 25%, with differences under 50% off and 85% right in sign). Trends between faces are barely tested. No measured case had a halogen, a precursor or a large ligand, or was on Mo or a compound. In all 26 whole reactions that were checked against tabulated enthalpies (of metal halides, carbonyls and RuO₄), all four methods put the way from the gaseous precursor to the film too far uphill, by a mean 1.6 to 1.9 eV a molecule (47% to 57% of the mean size). Their spread doesn't show this error, and how it's shared among the steps is unknown."], "members": [{"member": "Al₃Sc(111)", "rev-vdW-DF2": 0.46, "r²SCAN+rVV10": 0.42, "optB88-vdW": 0.48, "RPBE": 0.43}, {"member": "Al₃Ta(110)", "rev-vdW-DF2": 0.57, "r²SCAN+rVV10": 0.66, "optB88-vdW": 0.57, "RPBE": 0.45}, {"member": "Al₃Ti(110)", "rev-vdW-DF2": 0.31, "r²SCAN+rVV10": 0.36, "optB88-vdW": 0.31, "RPBE": 0.21}, {"member": "D0₂₃-ZrAl₃(110)", "rev-vdW-DF2": 0.2, "r²SCAN+rVV10": 0.26, "optB88-vdW": 0.22, "RPBE": 0.1}, {"member": "γ-TiAl(110)", "rev-vdW-DF2": 0.26, "r²SCAN+rVV10": 0.29, "optB88-vdW": 0.26, "RPBE": 0.15}, {"member": "η₂-CuAl(001)", "rev-vdW-DF2": 0.2, "r²SCAN+rVV10": 0.31, "optB88-vdW": 0.19, "RPBE": 0.31}, {"member": "θ-CuAl₂(001)", "rev-vdW-DF2": 0.23, "r²SCAN+rVV10": 0.22, "optB88-vdW": 0.19, "RPBE": 0.16}, {"member": "θ-CuAl₂(101)", "rev-vdW-DF2": 0.21, "r²SCAN+rVV10": 0.16, "optB88-vdW": 0.22, "RPBE": 0.16}], "agreement": {"margin": 0.05, "all methods but RPBE": {"on_each_member's_sign": {"agree": 8, "disagree": 0}, "on_each_pair's_order": {"agree": 16, "disagree": 0, "too_close_to_tell": 12}}, "all methods": {"on_each_member's_sign": {"agree": 8, "disagree": 0}, "on_each_pair's_order": {"agree": 13, "disagree": 3, "too_close_to_tell": 12}}, "r²SCAN+rVV10 against rev-vdW-DF2": {"on_each_member's_sign": {"agree": 8, "disagree": 0}, "on_each_pair's_order": {"agree": 16, "disagree": 0, "too_close_to_tell": 12}, "mean_difference": 0.03, "mean_absolute_difference_as_percent_of_the_mean_size": 18.0, "mean_absolute_difference_in_changes_between_members_as_percent_of_their_mean_size": 47.4}, "optB88-vdW against rev-vdW-DF2": {"on_each_member's_sign": {"agree": 8, "disagree": 0}, "on_each_pair's_order": {"agree": 18, "disagree": 0, "too_close_to_tell": 10}, "mean_difference": 0.0, "mean_absolute_difference_as_percent_of_the_mean_size": 4.1, "mean_absolute_difference_in_changes_between_members_as_percent_of_their_mean_size": 14.2}, "RPBE against rev-vdW-DF2": {"on_each_member's_sign": {"agree": 8, "disagree": 0}, "on_each_pair's_order": {"agree": 13, "disagree": 2, "too_close_to_tell": 13}, "mean_difference": -0.0587, "mean_absolute_difference_as_percent_of_the_mean_size": 28.3, "mean_absolute_difference_in_changes_between_members_as_percent_of_their_mean_size": 51.9}}}, {"quantity": "the barrier, as the rise from the reactants to the highest of them, the top and the products, in eV", "methods_and_checks": ["Plane-wave PAW DFT. rev-vdW-DF2 made the structures and vibrations, from starts that learned potentials proposed, and r²SCAN+rVV10, optB88-vdW and RPBE are single points on those structures. optB88-vdW is close kin to rev-vdW-DF2, so their agreement shows little, and RPBE has no dispersion, so it binds large fragments too weakly. A star marks what is adsorbed. Each fragment is alone in its cell on a clean face, where a film that grows is crowded and rough. Energies are electronic, with no zero-point energy unless they say so. Against 15 barriers of small molecules on Ru, Rh, Ir and NiAl, derived from measurements (three are those of functionals that match molecular beams, one of them RPBE), the mean absolute error was 0.41 eV (46% of the mean size) in rev-vdW-DF2, 0.50 (55%) in r²SCAN+rVV10, 0.35 (39%) in optB88-vdW and 0.16 (18%) in RPBE. On average rev-vdW-DF2 put the 7 from the gas 0.56 eV (77%) too low, the 5 splittings on the surface 0.29 eV (31%) too low and the 3 recombinations 0.28 eV (22%) too high. In rev-vdW-DF2, 29 differences between them of over 0.2 eV (0.87 on average) were 58% off, and 86% had the right sign. So rev-vdW-DF2 missed our pass mark (0.2 eV and 25%, with differences under 50% off and 85% right in sign). RPBE met it. Trends between faces are barely tested. No measured case had a halogen, a precursor or a large ligand, or was on Mo or a silicide. In all 26 whole reactions that were checked against tabulated enthalpies (of metal halides, carbonyls and RuO₄), all four methods put the way from the gaseous precursor to the film too far uphill, by a mean 1.6 to 1.9 eV a molecule (47% to 57% of the mean size). Their spread doesn't show this error, and how it's shared among the steps is unknown."], "members": [{"member": "Al₃Sc(111)", "rev-vdW-DF2": 1.01, "r²SCAN+rVV10": 0.98, "optB88-vdW": 1.04, "RPBE": 1.04}, {"member": "Al₃Ta(110)", "note": "On a rigid slab the saddle has no imaginary mode, so its lowest one is left out of the rates.", "optB88-vdW": 0.79, "RPBE": 0.77}, {"member": "Al₃Ti(110)", "rev-vdW-DF2": 0.33, "r²SCAN+rVV10": 0.36, "optB88-vdW": 0.34, "RPBE": 0.37}, {"member": "D0₂₃-ZrAl₃(110)", "rev-vdW-DF2": 0.24, "r²SCAN+rVV10": 0.26, "optB88-vdW": 0.27, "RPBE": 0.28}, {"member": "γ-TiAl(110)", "rev-vdW-DF2": 0.32, "r²SCAN+rVV10": 0.31, "optB88-vdW": 0.34, "RPBE": 0.35}, {"member": "η₂-CuAl(001)", "note": "In DFT a rough band between a minimum of the reactants and one of the products showed no saddle above both, so the top is the highest minimum on it.", "rev-vdW-DF2": 0.56, "r²SCAN+rVV10": 0.63, "optB88-vdW": 0.55, "RPBE": 0.58}, {"member": "θ-CuAl₂(001)", "rev-vdW-DF2": 0.72, "r²SCAN+rVV10": 0.59, "optB88-vdW": 0.81, "RPBE": 0.9}, {"member": "θ-CuAl₂(101)", "rev-vdW-DF2": 0.56, "r²SCAN+rVV10": 0.63, "optB88-vdW": 0.55, "RPBE": 0.59}]}]}